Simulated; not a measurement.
{"material": "amorphous C₅₄H₃₇Si₉ at 2.378 g/cm³", "family": "covalent amorphous films", "design": {"base": "C", "second": "H", "second_percent": 37, "third": "Si", "third_percent": 9, "fourth": null, "fourth_percent": 0, "packing": 97}, "nominal_atomic_percent": {"C": 54.0, "H": 37.0, "Si": 9.0}, "method": "One cell of this glass, which learned potentials quenched from the melt and DFT then relaxed. One cell's values scatter about the glass's. Springs hindered gas molecules from forming while it was hot, and where there is Si they also hinder any O from bonding to C or H. The density is an input. So fast a quench leaves far more dangling bonds than a real film has, and the composition may really crystallise or unmix. VASP then calculated the cells in r²SCAN+rVV10 at one k-point, without spin. A cell counts as relaxed if no force is over 0.15 eV/Å. A learned potential proposes how the ions follow a strain or a field, and directions in which it slides are pinned. That can leave one cell's modulus a fifth too high. The moduli are Voigt's averages, an upper bound. Neighbours are counted within 0.4 Å of the sum of their covalent radii but not across four-membered rings, and their means are over the atoms other than hydrogen. The mean bond length averages each kind of bond's median, and leaves out bonds to hydrogen. The formation energy is from the elements' crystals and molecules, whose runs had their own cutoff and k-meshes, with no correction. The electrons' responses are plain r²SCAN's. The spectrum is of independent electrons on a finer mesh, with the empty bands raised by HSE06's shift. The index is at 633 nm, from ε∞ in a finite field, with that spectrum's dispersion. A defect's absorption can pull a cell's index below √ε∞.", "check_against_measurements": {"summary": "Against measurements on deposited films, at their measured densities, this method's mean error, and its root-mean-square error in a change, were: Young's modulus 15% high and 31% (9 cases, and 4 with no value); index 31% high and 76% (10 cases, and 7 with no value); dielectric constant κ 4% low and 23% (13 cases, and 1 with no value). Over amorphous materials of all sorts, they were 1% high and 2% for 50 bond lengths, and 1% high and 13% for 53 coordination numbers. The index did no better than predicting no change. No formation energy or thermal conductivity was compared.", "properties": {"Young's modulus": {"bar": "missed, with an error in a change of 31%, against a bar of 22% and 143% for predicting no change", "least_change_taken_as_resolved": "37%"}, "dielectric constant κ": {"bar": "missed, with an error in a change of 23%, against a bar of 15% and 40% for predicting no change", "least_change_taken_as_resolved": "27%"}, "mean bond length": {"bar": "missed, with an error in a change of 2.7% among films, against a bar of 2% and 22% for predicting no change", "least_change_taken_as_resolved": "4%"}, "mean coordination number": {"bar": "missed, with an error in a change of 13% (15% among films), against a bar of 10% and 69% for predicting no change", "least_change_taken_as_resolved": "17%"}}, "failed": {"refractive index": "an error in a change of 76%, against a bar of 3.5% and 18% for predicting no change"}}, "atoms_in_the_cell": {"C": 73, "H": 50, "Si": 13}, "density_g_per_cm3": 2.378, "youngs_modulus_gpa": 210.385, "mean_coordination": 3.744, "mean_bond_length_angstrom": 1.645, "formation_energy_ev_per_atom": 0.23, "pressure_gpa": 15.062, "bulk_modulus_gpa": 162.264, "shear_modulus_gpa": 81.932, "hse06_gap_between_levels_at_gamma_ev": 0.356, "failures": ["It gave no response to a field. Its gap in r²SCAN is under 0.25 eV, which is too narrow for a finite field."], "structure_from_the_learned_potential": {"cubic_cell_side_angstrom": 9.663, "positions_angstrom": {"C": [[9.308, 6.125, 0.259], [3.436, 7.912, 9.377], [0.827, 3.968, 8.949], [7.78, 3.572, 1.22], [9.119, 2.416, 3.961], [9.623, 7.299, 7.448], [2.894, 0.167, 4.61], [1.597, 7.503, 5.577], [5.068, 6.835, 6.845], [3.76, 3.979, 4.965], [7.995, 3.32, 4.109], [6.376, 8.299, 4.375], [0.947, 8.399, 4.822], [1.619, 1.668, 8.274], [9.495, 5.256, 3.573], [4.342, 9.579, 6.495], [2.985, 3.229, 1.752], [0.763, 0.652, 3.379], [3.194, 3.534, 8.483], [7.075, 1.939, 6.184], [7.473, 0.464, 5.893], [3.019, 7.605, 5.743], [2.294, 1.984, 1.741], [5.088, 9.586, 0.328], [9.424, 9.3, 9.093], [1.205, 1.85, 2.605], [5.602, 5.689, 7.623], [6.101, 1.525, 1.67], [6.248, 0.222, 0.988], [3.554, 1.465, 4.312], [8.821, 6.41, 2.901], [5.528, 2.623, 9.182], [8.694, 4.561, 4.666], [6.808, 2.768, 4.932], [1.529, 5.373, 6.966], [4.971, 2.141, 0.874], [2.928, 4.991, 4.132], [3.619, 6.712, 6.717], [9.015, 1.095, 8.887], [0.695, 5.06, 8.147], [0.2, 7.308, 2.268], [9.429, 1.191, 4.412], [3.473, 9.022, 5.638], [0.82, 6.557, 6.364], [7.156, 8.88, 1.483], [7.184, 9.061, 6.994], [4.312, 3.283, 1.516], [3.028, 2.627, 5.125], [5.155, 4.448, 1.77], [0.223, 1.499, 7.712], [0.422, 8.754, 7.809], [1.922, 3.068, 8.597], [4.848, 5.366, 8.839], [1.659, 9.458, 4.157], [0.284, 0.32, 6.768], [3.564, 4.915, 8.355], [2.931, 5.694, 7.364], [2.178, 6.112, 1.119], [4.375, 2.651, 8.196], [9.456, 6.136, 8.447], [0.486, 4.271, 2.559], [7.321, 3.544, 2.709], [7.34, 2.303, 1.899], [6.703, 0.047, 4.648], [8.972, 0.309, 5.542], [6.114, 4.437, 2.913], [0.421, 2.888, 3.009], [3.34, 7.089, 0.997], [2.884, 0.855, 1.163], [0.809, 6.827, 0.981], [4.871, 8.403, 9.203], [4.141, 0.934, 0.654], [9.146, 8.553, 4.964]], "H": [[7.953, 1.228, 8.708], [7.801, 2.434, 6.823], [6.17, 6.641, 1.252], [8.087, 6.063, 2.185], [8.027, 9.291, 1.974], [2.792, 8.783, 9.358], [8.596, 8.665, 9.36], [7.224, 0.484, 3.792], [5.574, 7.63, 9.526], [1.976, 2.795, 4.879], [3.096, 7.306, 8.559], [5.745, 0.54, 4.694], [0.083, 6.126, 5.685], [8.411, 6.649, 0.561], [0.976, 7.502, 2.996], [3.04, 2.361, 6.175], [6.545, 5.447, 2.919], [1.707, 1.033, 9.149], [4.603, 1.379, 4.544], [9.248, 1.68, 0.111], [0.173, 0.012, 2.713], [1.503, 8.705, 7.957], [1.254, 0.391, 6.295], [5.473, 4.782, 7.005], [0.648, 5.751, 4.088], [7.446, 8.136, 0.751], [1.544, 4.511, 6.291], [7.679, 9.321, 7.916], [1.06, 7.694, 0.383], [4.04, 1.625, 8.099], [9.425, 4.154, 5.38], [9.594, 2.417, 7.206], [2.255, 5.487, 0.218], [8.264, 6.958, 3.645], [8.648, 8.563, 4.008], [9.406, 8.261, 2.049], [4.538, 0.962, 6.366], [6.239, 1.874, 8.831], [5.675, 1.307, 2.659], [0.447, 9.266, 0.271], [2.309, 9.605, 1.189], [6.296, 2.135, 4.21], [8.158, 1.655, 2.192], [2.357, 1.279, 7.576], [6.163, 1.902, 6.765], [2.013, 5.081, 4.709], [3.512, 1.691, 3.265], [3.685, 4.395, 5.972], [4.765, 2.947, 7.221], [7.233, 7.001, 8.661]], "Si": [[3.694, 6.652, 4.164], [6.389, 4.183, 0.059], [4.857, 5.993, 0.894], [9.405, 4.302, 0.801], [5.927, 8.111, 2.679], [5.456, 8.552, 7.43], [3.721, 8.096, 2.491], [5.619, 4.211, 4.701], [7.441, 5.589, 8.146], [5.764, 6.816, 5.094], [2.246, 4.732, 2.412], [8.179, 7.626, 6.283], [7.52, 5.418, 5.813]]}}, "structure_relaxed_by_dft": {"cubic_cell_side_angstrom": 9.663, "positions_angstrom": {"C": [[9.327, 6.118, 0.26], [3.437, 7.914, 9.357], [0.826, 3.936, 8.963], [7.779, 3.558, 1.23], [9.129, 2.43, 3.963], [9.639, 7.27, 7.443], [2.871, 0.187, 4.66], [1.59, 7.487, 5.555], [5.044, 6.863, 6.89], [3.742, 4.0, 4.974], [7.999, 3.326, 4.116], [6.298, 8.332, 4.365], [0.94, 8.373, 4.793], [1.619, 1.623, 8.285], [9.493, 5.261, 3.567], [4.318, 9.616, 6.553], [2.992, 3.238, 1.735], [0.776, 0.66, 3.392], [3.174, 3.505, 8.5], [7.088, 1.945, 6.189], [7.477, 0.47, 5.882], [3.016, 7.618, 5.743], [2.304, 1.979, 1.73], [5.097, 9.598, 0.313], [9.414, 9.288, 9.083], [1.215, 1.848, 2.607], [5.586, 5.718, 7.654], [6.112, 1.518, 1.686], [6.254, 0.214, 0.994], [3.533, 1.482, 4.351], [8.829, 6.421, 2.888], [5.522, 2.64, 9.192], [8.691, 4.574, 4.673], [6.813, 2.767, 4.937], [1.526, 5.329, 6.959], [4.983, 2.139, 0.883], [2.97, 5.035, 4.112], [3.595, 6.715, 6.725], [9.005, 1.089, 8.862], [0.687, 5.02, 8.149], [0.213, 7.321, 2.242], [9.439, 1.201, 4.414], [3.45, 9.04, 5.696], [0.821, 6.531, 6.354], [7.129, 8.85, 1.486], [7.172, 9.069, 6.972], [4.324, 3.271, 1.537], [3.003, 2.661, 5.142], [5.169, 4.435, 1.783], [0.231, 1.481, 7.692], [0.431, 8.735, 7.806], [1.917, 3.026, 8.622], [4.807, 5.344, 8.86], [1.674, 9.454, 4.159], [0.293, 0.3, 6.753], [3.556, 4.886, 8.366], [2.938, 5.663, 7.328], [2.183, 6.108, 1.083], [4.384, 2.657, 8.187], [9.407, 6.088, 8.434], [0.493, 4.277, 2.57], [7.33, 3.536, 2.725], [7.35, 2.292, 1.914], [6.703, 0.057, 4.632], [8.97, 0.303, 5.532], [6.125, 4.436, 2.937], [0.434, 2.899, 3.009], [3.325, 7.096, 0.982], [2.882, 0.85, 1.14], [0.817, 6.825, 0.952], [4.875, 8.397, 9.225], [4.16, 0.933, 0.654], [9.133, 8.553, 4.935]], "H": [[7.941, 1.22, 8.666], [7.822, 2.449, 6.82], [6.243, 6.507, 1.088], [8.082, 6.085, 2.176], [7.993, 9.242, 2.013], [2.794, 8.79, 9.321], [8.582, 8.652, 9.354], [7.225, 0.482, 3.768], [5.593, 7.643, 9.56], [1.949, 2.832, 4.904], [3.114, 7.309, 8.531], [5.75, 0.568, 4.682], [0.082, 6.102, 5.683], [8.413, 6.618, 0.565], [1.0, 7.525, 2.962], [3.012, 2.393, 6.197], [6.551, 5.449, 2.947], [1.673, 0.982, 9.157], [4.579, 1.405, 4.615], [9.226, 1.689, 0.082], [0.154, 0.034, 2.737], [1.511, 8.712, 7.966], [1.265, 0.37, 6.285], [5.464, 4.81, 7.02], [0.648, 5.751, 4.089], [7.416, 8.088, 0.765], [1.528, 4.457, 6.287], [7.675, 9.308, 7.899], [1.068, 7.688, 0.341], [4.067, 1.624, 8.044], [9.414, 4.182, 5.406], [9.616, 2.408, 7.184], [2.27, 5.481, 0.174], [8.269, 6.963, 3.637], [8.617, 8.56, 3.986], [9.408, 8.268, 1.999], [4.573, 0.976, 6.348], [6.258, 1.911, 8.847], [5.671, 1.301, 2.672], [0.431, 9.261, 0.27], [2.292, 9.608, 1.132], [6.308, 2.122, 4.218], [8.166, 1.627, 2.186], [2.373, 1.224, 7.605], [6.179, 1.907, 6.782], [2.056, 5.218, 4.68], [3.527, 1.686, 3.297], [3.668, 4.435, 5.972], [4.788, 3.001, 7.225], [7.264, 7.054, 8.665]], "Si": [[3.766, 6.69, 4.151], [6.385, 4.209, 0.096], [4.842, 6.001, 0.933], [9.41, 4.29, 0.806], [5.899, 8.015, 2.69], [5.442, 8.574, 7.462], [3.699, 8.15, 2.462], [5.609, 4.188, 4.723], [7.433, 5.623, 8.163], [5.778, 6.851, 5.163], [2.269, 4.749, 2.406], [8.197, 7.637, 6.298], [7.512, 5.43, 5.841]]}}, "run_times": ["melt and quenches on learned NEPs in LAMMPS, and an anneal on PET-MAD-S 1.6, 6 runs (135 to 136 atoms): 7,006 to 9,777 s each on 4 vCPUs (AMD EPYC, Intel Xeon).", "r²SCAN+rVV10 relaxation in VASP, 6 runs (135 to 136 atoms): 385 to 1,160 s each on 16 vCPUs (AMD EPYC, Intel Xeon).", "r²SCAN response to a field in VASP, with no result, 2 runs: 42 to 51 s each on 16 vCPUs (AMD EPYC).", "r²SCAN+rVV10 elastic constants in VASP, 6 runs (135 to 136 atoms): 593 to 1,182 s each on 16 vCPUs (AMD EPYC).", "HSE06 levels in VASP, 4 runs (135 to 136 atoms): 80 to 510 s each on 16 vCPUs (AMD EPYC).", "r²SCAN optical spectrum in VASP, 4 runs (135 to 136 atoms): 229 to 574 s each on 16 vCPUs (AMD EPYC, Intel Xeon).", "r²SCAN response to a field in VASP, 2 runs (135 atoms): 1,158 to 1,357 s each on 16 vCPUs (AMD EPYC).", "r²SCAN+rVV10 force constants in VASP (135 atoms): 762 s on 16 vCPUs (AMD EPYC).", "r²SCAN+rVV10 force constants in VASP, with no result: 362 s on 16 vCPUs (AMD EPYC)."]}